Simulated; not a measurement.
{"formula": "La5Mo2O12", "space_group": "P1", "property": "electronic permittivity and Born charges", "method": {"name": "HSE06 perturbation theory, with the ions held, on the structure from r²SCAN+U (U = 2.7 eV on Mo), in its magnetic order", "program": "dft", "known_error": "In our tests of HSE06 on 15 magnetic insulators, beside four in which it gave no value or didn't finish, the electronic permittivity was typically 6% from the measured one, and no crystal's mean error was much over 10%, except in two compounds of Eu, whose values were 20 and 51% too high, but no tested crystal had a moment on a 4d or 5d metal."}, "notes": ["The indices and the reflectance, at normal incidence, hold well below the gap and above the vibrations, and the polarisability is by Clausius and Mossotti's relation. A single permittivity is a mean over directions, and the single index and the reflectance follow from the mean electronic permittivity. The principal indices are listed lowest first, and the birefringence is their spread.", "Tensors have x along a and y in the plane of a and b, and a Born tensor is that of the atom at its site's listed position, with a row for each direction of the field. An element's sites are numbered in the structure's order.", "The structure's stability wasn't tested in HSE06.", "The remaining notes are on the crystal's structure and ground state.", "The gap in r²SCAN+U may be too narrow, but a U on Mo or W can also open a gap in a crystal that is really a metal.", "r²SCAN+U can choose the wrong magnetic order, or give one to a crystal that really has none.", "With a U, an order of the d orbitals can distort a crystal far more than it really does."], "caution": "Some of these results are doubtful; see the notes after them.", "structure": {"cell": {"a": 6.127, "b": 7.141, "c": 7.823, "alpha": 105.71, "beta": 90.06, "gamma": 115.33}, "sites": [["La", "1a", 0, 0, 0], ["La", "1a", 0.0043, 0.9998, 0.5273], ["La", "1a", 0.3819, 0.7656, 0.7167], ["La", "1a", 0.388, 0.7633, 0.1893], ["La", "1a", 0.6922, 0.3826, 0.8552], ["Mo", "1a", 0.4666, 0.3814, 0.359], ["Mo", "1a", 0.9382, 0.3821, 0.3531], ["O", "1a", 0.1005, 0.6964, 0.9384], ["O", "1a", 0.1214, 0.7045, 0.4385], ["O", "1a", 0.2001, 0.3802, 0.525], ["O", "1a", 0.2096, 0.3842, 0.1835], ["O", "1a", 0.2857, 0.0764, 0.2803], ["O", "1a", 0.2895, 0.0734, 0.7811], ["O", "1a", 0.5914, 0.6868, 0.4321], ["O", "1a", 0.5987, 0.6924, 0.9354], ["O", "1a", 0.6912, 0.3846, 0.541], ["O", "1a", 0.6982, 0.3781, 0.1764], ["O", "1a", 0.7858, 0.0676, 0.7757], ["O", "1a", 0.7995, 0.0592, 0.2827]], "relaxed_in": "r²SCAN+U (U = 2.7 eV on Mo)", "starting_structure": "a calculated one from the Alexandria database"}, "values": {"electronic_permittivity": 4.44, "refractive_index": 2.11, "principal_refractive_indices": [1.965, 2.109, 2.238], "birefringence": 0.273, "reflectance_below_the_gap": 0.127, "electronic_polarisability_Å3_per_formula_unit": 37.6, "electronic_permittivity_tensor": [[5.01, -0.01, 0.04], [-0.01, 4.4, 0.16], [0.04, 0.16, 3.91]], "born_charges_e": [{"site": "La1", "mean": 3.95, "tensor": [[3.94, 0.05, -0.09], [0.13, 3.52, 0.64], [-0.03, 0.31, 4.39]]}, {"site": "La2", "mean": 4.25, "tensor": [[4.03, -0.13, 0.03], [-0.04, 4.77, -0.58], [0.09, -0.32, 3.94]]}, {"site": "La3", "mean": 3.93, "tensor": [[3.99, -0.03, 0.06], [-0.1, 3.48, 0.6], [0.06, 0.22, 4.32]]}, {"site": "La4", "mean": 4.26, "tensor": [[3.97, 0.14, -0.05], [-0.02, 4.86, -0.58], [-0.07, -0.3, 3.96]]}, {"site": "La5", "mean": 4.43, "tensor": [[3.68, -0.03, 0.11], [0.01, 4.99, 0.16], [0.01, 0.14, 4.63]]}, {"site": "Mo1", "mean": 5.79, "tensor": [[7.26, -0.05, 0.1], [-0.08, 6.44, 0.9], [0.25, 0.99, 3.66]]}, {"site": "Mo2", "mean": 4.1, "tensor": [[4.69, -0.22, 0.71], [-0.16, 5.04, 0.79], [0.45, 0.87, 2.57]]}, {"site": "O1", "mean": -2.67, "tensor": [[-2.92, -0.21, -0.16], [-0.11, -2.53, -0.09], [-0.1, 0.01, -2.56]]}, {"site": "O2", "mean": -2.62, "tensor": [[-2.12, 0.04, -0.06], [0.31, -3.68, -0.65], [0.04, -0.67, -2.05]]}, {"site": "O3", "mean": -2.68, "tensor": [[-3.7, 0.03, -0.03], [-0.01, -2.44, -0.07], [0.02, -0.12, -1.91]]}, {"site": "O4", "mean": -2.6, "tensor": [[-3.45, 0.06, -0.23], [0.05, -2.42, -0.05], [-0.14, -0.08, -1.94]]}, {"site": "O5", "mean": -2.62, "tensor": [[-1.95, -0.15, -0.02], [0.04, -4.02, -0.75], [-0.02, -0.88, -1.89]]}, {"site": "O6", "mean": -2.67, "tensor": [[-2.86, -0.23, -0.14], [-0.19, -2.61, -0.1], [-0.09, 0.01, -2.53]]}, {"site": "O7", "mean": -2.62, "tensor": [[-1.94, 0.15, 0.01], [0, -4.1, -0.7], [-0.08, -0.72, -1.82]]}, {"site": "O8", "mean": -2.67, "tensor": [[-2.86, 0.22, 0.12], [0.16, -2.58, -0.11], [0.14, -0.02, -2.57]]}, {"site": "O9", "mean": -2.14, "tensor": [[-2.28, 0.04, -0.17], [0.11, -1.18, 0.62], [-0.37, 0.6, -2.96]]}, {"site": "O10", "mean": -2.13, "tensor": [[-2.43, 0.06, -0.19], [0.03, -1.24, 0.52], [-0.07, 0.5, -2.72]]}, {"site": "O11", "mean": -2.67, "tensor": [[-2.93, 0.2, 0.15], [0.1, -2.53, -0.1], [0.1, 0.05, -2.55]]}, {"site": "O12", "mean": -2.62, "tensor": [[-2.12, 0.04, -0.17], [-0.22, -3.78, -0.44], [-0.2, -0.6, -1.98]]}]}, "ground_state": {"method": "r²SCAN+U", "program": "dft", "energy_above_hull_meV_per_atom": 0, "magnetic_order": "antiferromagnetic"}, "notes_on_the_results": {"notes": ["Where the gap without exact exchange is narrow or closed, as it is here, HSE06's electronic permittivity can be far off.", "The remaining notes are on the crystal's structure and ground state.", "The crystal's structure is within 0.1 Å of space group C2.", "The crystal's relaxation began in space group C2/m with 19 atoms in the primitive cell, and didn't keep that symmetry.", "A U works against bonds between atoms of Mo or W, and favours moments in their place. In this crystal, atoms of Mo or W have moments, and their polyhedra share edges or faces. Not all such neighbours really bond. But if these do, their moments, their couplings and the gap may be false, and a form with shorter bonds may be more stable. An oxide may also seem much more stable than it is: of 36 with such moments, the U lowered the energy above the hull in 28, and by over 100 meV per atom in 11."]}, "run_times": {"this_property": ["HSE06 single point (38 atoms, 12 k-points, spin-polarised): 48 min on 16 vCPUs (AMD EPYC).", "HSE06 DFPT permittivity and Born charges with their ground state (38 atoms, 12 k-points, further k-points of its own for the field's response, spin-polarised): 19 min on 32 vCPUs (AMD EPYC).", "Together these used 23 vCPU-hours."]}}